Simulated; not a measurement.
{"property": "migration barrier, by several methods", "host": "ZnTe", "host_structure": "zinc-blende", "defect": "interstitial K", "charge": 1, "unpaired_electrons": 0, "definition": "The highest point of the lowest path that was found on which the guest can travel without end in at least one direction, counted from the defect's lowest form (a form is a relaxed local minimum), at a fixed charge and spin. As for diffusion in equilibrium, the path needn't pass through that form, though a guest that starts there has to get out of it first. The guest may take a host atom's site while that atom stays beside it (within 3.3 Å for the lowest form, unless the path has a lower one, and about 4.7 Å on the way, or 0.3 Å more in the larger cell). It leaves out the energy to form the defect, and any trapping at others. That path is r²SCAN's, for travel in all three dimensions, to within about 0.05 eV. Only this charge was tried. It needn't be the stable one at a given Fermi level.", "in_every_method": "The structures are r²SCAN's, in fixed supercells on the host's r²SCAN lattice, and the other methods' values are at those. A method shares the doubts of those that it builds on. There is no zero-point, thermal or spin–orbit term, and the two functionals have no added dispersion term. The values are for supercells with no spin polarisation, and a state with opposite moments on two parts of the defect can be lower. A charged cell has a uniform background, and no correction, which would nearly cancel in a barrier.", "check_against_measurements": "Only the two functionals were set against measurements of anything like this defect. The search can miss a lower form or path, which no later method would mend, and a measured barrier can include trapping or be along a harder direction.", "methods": [{"method": "r²SCAN", "program": "dft", "how": "Plane-wave PAW DFT, on the host's r²SCAN lattice, with the supercell fixed and all atoms free. Forms were relaxed from many starts and joined by climbing-image elastic bands, in r²SCAN at 420 eV, in 64 sites with 2×2×2 k-points. The search then went on from its low forms and hops in 128 sites with one mean-value k-point. In all it took 44 relaxations and 19 bands in r²SCAN. r²SCAN's barrier is from single points on the deciding structures, at 520 eV with 2×2×2 k-points. Those runs were made earlier, and aren't among the times below.", "known_error": "It missed 10 loosely measured barriers of interstitials, most in nitrides, by 0.43 eV on average (at worst 1.15 too low).", "doubts": ["Some of these results are doubtful; see the notes after them."], "barrier_eV": 1.11, "notes_on_the_results": {"doubts": ["The lowest form's or the saddle's largest moves, in the smaller cell and then in HSE06, add up to over 0.8 Å, so HSE06's value is less sure. That was in the earlier runs, in which HSE06 also relaxed the structures."]}}, {"method": "HSE06", "program": "dft", "how": "r²SCAN's value, plus the change from r²SCAN to HSE06 in self-consistent single points, in 64 sites at 520 eV with 2×2×2 k-points.", "known_error": "With its own structures it did about as well as r²SCAN on those.", "barrier_eV": 1.08}, {"method": "RPA+ on r²SCAN's orbitals", "program": "dft", "how": "r²SCAN's value, plus the change from r²SCAN to exact exchange with random-phase correlation and a local short-range correction, evaluated once on r²SCAN's orbitals. That is for the whole cell of 64 sites at 500 eV, without the cores' correlation, at the one k-point (½, ½, 0).", "known_error": "It wasn't checked on this sort of defect, and was no nearer than r²SCAN to other guests' measured barriers. Another k-point moved its change by up to 0.24 eV in a test with a small gap, and by 0.03 or less in four others.", "barrier_eV": 1.09, "each_run_with_its_scf": ["39.3 minutes on 32 vCPUs, with 30 GiB", "38.1 minutes on 32 vCPUs, with 30 GiB"]}, {"method": "RPA+ on HSE06's orbitals", "program": "dft", "how": "HSE06's value, plus the change from HSE06 to exact exchange with random-phase correlation and a local short-range correction, evaluated once on HSE06's orbitals. That is for the whole cell of 64 sites at 500 eV, without the cores' correlation, at the one k-point (½, ½, 0).", "known_error": "It wasn't checked on this sort of defect, and was no nearer than r²SCAN to other guests' measured barriers. Other k-points moved its change by up to 0.05 eV in five hops in Si and Ge.", "barrier_eV": 1.1, "each_run_with_its_scf": ["53.5 minutes on 32 vCPUs, with 38 GiB", "52.3 minutes on 32 vCPUs, with 38 GiB"]}, {"method": "CCSD(T) embedded in RPA+", "program": "dft", "how": "The value in RPA+ on HSE06's orbitals, plus the change when coupled cluster with singles, doubles and perturbative triples replaces it for a region around the defect, in the same cell and at the same k-point. It keeps about 8 to 11 virtual natural orbitals for each occupied one, with an MP2 correction for more. The rest of the crystal stays in RPA+.", "known_error": "It wasn't checked on this sort of defect, and was no nearer than r²SCAN to other guests' measured barriers. A larger region or more virtual orbitals moved it by up to 0.03 eV in five simple closed-shell hops.", "why_null": "It wasn't run, since a region of whole shells, with all the nearest neighbours of the atoms that change, would have over about 48 occupied orbitals, the limit that was set for these machines' memory.", "barrier_eV": null}], "structures": {"about": "r²SCAN's places in the smaller cell, in Å, of the atoms near the change, at the minimum and then at the saddle, where like atoms are paired by nearness. The saddle needn't lie beside the minimum, so the arrows needn't show a single hop, and an atom's periodic image may be nearer to the guest than the place that is shown.", "unit_cell_ang": [[6.114, 0.0, 0.0], [0.0, 6.114, 0.0], [0.0, 0.0, 6.114]], "supercell_ang": [[0.0, 0.0, 12.228], [12.228, 0.0, 0.0], [0.0, 12.228, 0.0]], "atoms": ["K 0.00 0.00 0.00 → 1.49 -1.15 -0.37", "Zn 1.66 -1.68 1.68 → 0.74 -2.38 2.19", "Te 3.15 0.00 0.01 → 3.76 0.71 -0.49", "Te 3.14 -3.14 3.15 → 3.07 -3.08 3.03", "Zn 4.62 1.56 1.56 → 4.75 1.70 1.66", "Te 0.00 0.00 3.15 → 0.00 -0.03 3.02", "Zn 4.61 -1.55 -1.55 → 4.74 -1.44 -1.60", "Te 0.00 -3.15 0.00 → -0.37 -3.45 0.05", "Zn 1.68 1.66 -1.68 → 1.65 1.76 -1.68", "Zn -1.68 -1.66 -1.67 → -1.65 -1.57 -1.55", "Zn -1.67 1.69 1.66 → -1.55 1.52 1.47", "Te 0.00 0.00 -3.15 → -0.01 0.03 -3.02", "Te 0.01 3.15 0.00 → 0.03 3.04 -0.01", "Te -3.15 0.00 0.00 → -3.10 -0.02 0.00"]}, "run_times": ["r²SCAN single point, in the DFT code, 2 runs (65 atoms): 38 to 39 s each on 16 vCPUs (AMD EPYC).", "HSE06 single point, in the DFT code, 2 runs (65 atoms): 252 to 270 s each on 16 vCPUs (AMD EPYC).", "RPA+ single point on r²SCAN's orbitals, in the DFT code, 2 runs (65 atoms): 2,288 to 2,361 s each on 32 vCPUs (AMD EPYC).", "RPA+ single point on HSE06's orbitals, in the DFT code, 2 runs (65 atoms): 3,142 to 3,215 s each on 32 vCPUs (AMD EPYC)."]}